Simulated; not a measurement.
{"formula": "SrAg2VS4", "space_group": "I222", "property": "orbital make-up of the electronic states", "method": {"name": "r²SCAN, with Löwdin's projections of the states", "program": "our DFT code", "known_error": "In our tests on 61 crystals, our DFT code and VASP agreed within 0.05 eV on a centre and 1 point on a share nine times in ten, but another choice of orbitals often changes a share by 10 to 60% of itself, and typically moves a centre by 0.1 eV, or by 0.3 for an early metal's d and 0.7 for a metal's p."}, "notes": ["Our DFT code projects the states on free atoms' orbitals, made orthogonal by Löwdin's method, and our own script averages over energy, so counts and shares are approximate.", "A shell's centre is the mean energy of the middle 80% of its filled states, over all its element's atoms, and its marks are the means around their 10% and 90% points. Its count includes its share of the bonds, so a formally empty shell has one too.", "Energies are from the Fermi level, and states are counted down to −12 eV, or −17 for V 3d and S 3p. A shell may have gaps between its marks, so its centre is a mean and needn't be a level. Weight in a distant band can pull a mark far out, and the centre too.", "Densities of states are of both spins, and are converged to about 5%, except beside narrow peaks and in dips. Those at the Fermi level are averaged over about 0.1 eV, so beside a steep edge they take in its tail.", "The rest of the states lies in shells that aren't named, such as most elements' outer s, or in no orbital, as between the atoms. Most metals' empty p shells aren't projected on, so their neighbours' counts and shares take in part of that weight.", "The empty d shell of Sr is projected on for the shares, and not for the counts.", "The d shell of Sr is wide enough to take in part of the neighbours' states, so its weight at the Fermi level can be too high.", "The remaining notes are on the crystal's structure and ground state.", "Without a U, r²SCAN can turn an insulating sulfide or selenide with moments into a metal, as r²SCAN did GaV₄S₈ in our tests, though most such metals had no gap in HSE06 either.", "r²SCAN can give a metal moments that are too large, or that the real one lacks, and can choose the wrong order."], "values": {"filled_shells": {"Ag 4d": {"electrons_per_atom": 9.8, "centre_eV": -4.3, "lower_mark_eV": -5.5, "upper_mark_eV": -2.5}, "V 3d": {"electrons_per_atom": 3.6, "centre_eV": -2.74, "lower_mark_eV": -6.1, "upper_mark_eV": -0.3}, "S 3p": {"electrons_per_atom": 4.9, "centre_eV": -3.49, "lower_mark_eV": -5.5, "upper_mark_eV": -1.6}}, "states_at_the_fermi_level_per_eV_per_atom": 0.31, "mean_states_per_eV_per_atom_in_ranges_from_the_fermi_level": {"−1.5 to 0 eV": 0.31, "−0.3 to 0 eV": 0.28, "0 to 0.3 eV": 0.3, "0 to 1.5 eV": 0.37}, "shares_at_the_fermi_level_percent": {"V 3d": 55, "S 3p": 32, "Ag 4d": 5, "Sr 4d": 2, "the rest": 5}, "states_at_the_fermi_level_per_eV_per_atom_of_its_element": {"Ag 4d": 0.068, "Sr 4d": 0.061, "V 3d": 1.39, "S 3p": 0.2}}, "structure": {"cell": {"a": 6.669, "b": 6.941, "c": 7.666}, "sites": [["Ag", "4i", 0, 0, 0.3054], ["Sr", "2b", 0.5, 0, 0], ["V", "2d", 0, 0.5, 0], ["S", "8k", 0.1875, 0.3057, 0.8346]], "relaxed_in": "r²SCAN", "starting_structure": "a calculated one from the Alexandria database"}, "ground_state": {"method": "r²SCAN", "program": "our DFT code", "energy_above_hull_meV_per_atom": 50, "magnetic_order": "ferromagnetic"}, "notes_on_the_results": {"notes": ["Within 1.5 eV of the Fermi level the density of states, per eV and atom and averaged over about 0.1 eV, is highest (1.29) at +1.40 eV. Unaveraged, it is under 0.002, as in a gap or a very light band, from about +0.53 to +0.88 eV.", "The remaining notes are on the crystal's structure and ground state.", "The crystal's relaxation began in space group I-42m with 8 atoms in the primitive cell, and didn't keep that symmetry.", "The ground state's Fermi level lies about 0.5 eV below a gap of about 0.4 eV, with 1 hole between them for every 8 atoms."]}, "run_times": {"this_property": ["Our DFT code, r²SCAN single point with density of states, 2 runs (32 atoms, 108 k-points, 576-point k-mesh for the density of states, spin-polarised): 19 to 20 min each on 16 vCPUs (AMD EPYC).", "Of these, the runs added for the analysis of the shells (methods run: r²SCAN) used 5.0 vCPU-hours.", "Of these, the runs added for the analysis of the Fermi level (methods run: r²SCAN) used 5.2 vCPU-hours.", "A calculation may also rest on runs that weren't added for it."]}}